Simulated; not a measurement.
{"title": "Selective deposition: the packing of a layer of AcOH [acetic acid] on a disordered RuO₂ layer on Ru(0001), with 3.8 OH per nm² (a model of ruthenium's native oxide)", "series": [{"series": "Selective deposition: a layer of AcOH [acetic acid] on each surface", "what_changes": "the surface"}, {"series": "Selective deposition: a layer of each inhibitor on a disordered RuO₂ layer on Ru(0001), with 3.8 OH per nm² (a model of ruthenium's native oxide)", "what_changes": "the inhibitor"}], "layer": "a layer of C₂H₃O₂ from AcOH, held by O–Ru bonds, in place of some of the face's OH", "equation": "AcOH + OH* → C₂H₃O₂* + H₂O", "notation": "A star marks what is bound to the surface.", "method": {"slab": "The slab has 3 atomic layers of the metal, of which the lowest is held at the bulk's places, under 16 formula units of RuO₂ that a learned potential cooled from 1400 K. r²SCAN+rVV10 chose the places of three split water molecules, and then relaxed shaken forms and the potential's annealed ones, until 60 further shakes gained under 0.02 eV. For this record DFT relaxed all but the 25 held atoms of the slab's 132 (Ru₉₁H₆O₃₅), in a periodic cell of 13.49 by 13.49 Å at 120° (1.57 nm²) that is 27.5 Å high.", "dft": "Plane-wave PAW DFT, with a cutoff of 540 eV (around which the plane waves fade out), the single k-point (0.25, 0.25), Gaussian smearing of 0.2 eV and a dipole correction. Each gas is one molecule in a box, at the same cutoff. Structures were converged on r²SCAN+rVV10's own forces, nearly always to 0.04 eV/Å, and to 0.1 unless a doubt says otherwise, by our optimiser, in which a learned potential only chooses the next point. Each energy is then a single point with a search for lower electronic states, magnetic ones included. The values in optB88-vdW, rev-vdW-DF2 and RPBE are such single points on r²SCAN+rVV10's structures, and not those methods' own minima or saddles. RPBE has no dispersion term, so can put a state that dispersion binds, as it does a large adsorbed molecule, far too high.", "form": "Its form is the product of a first reaction on the clean face: condensation of its O–H with the face's O–H group. Our rule on r²SCAN+rVV10's rates picked it as the likeliest to last, of the forms that were calculated.", "search": "Molecules were added one at a time, from 473 starts in all, which the potential PET-MAD (PET-MAD-S 1.6, learned from r²SCAN without spin), with D3(BJ) added, relaxed and ranked. In that search each took the lowest site that was left, and the earlier ones kept theirs, though DFT may have preferred other sites at each coverage. The best were also annealed from 450 K with a second learned potential. At each listed coverage DFT took a few steps from the best few of each search, and relaxed the lowest. A lower packing may exist.", "warnings": "The optimiser's points go through the program's interface for dynamics, which can warn of a trajectory's energy whenever the search jumps to an unrelated structure. A real change of electronic state at a given structure shows against its single point, and is then listed as a doubt."}, "known_errors": ["This method's transition states missed our check against measurements: r²SCAN+rVV10 put 18 of 19, mostly of small molecules on silicon and metals, lower against the gas than experiments do, and was off by 0.38 eV on average (76% of their mean size, or 3.7 decades in a rate at 250 °C), and rev-vdW-DF2 by 0.30 eV (59%). A second check judged r²SCAN+rVV10's mean errors by pass marks that we fixed beforehand. Its measurements are mostly of small molecules, and its desorptions mostly of weakly bound ones, near 200 K. The 55 free-energy barriers to desorption from metals were 22% off, mostly too high, which passes, but is no better than guessing one value for all (rev-vdW-DF2 was 30% off, mostly too low, and misses). Without Au and Ag r²SCAN+rVV10's error is 32%, which would miss. The 31 on bare oxides and graphite were 18% off, which passes (rev-vdW-DF2 was 29% off, and misses). The 20 prefactors of desorption were 1.5 decades off, mostly too high, which only just passes, but is no better than guessing one value for all. The 16 free-energy barriers to a first reaction on metals were 26% off, mostly too low, which misses (rev-vdW-DF2 was 26% off, mostly too low, and misses). The 14 free-energy barriers to a layer's decomposition on metals were 51% off, mostly too high, which misses, and is no better than guessing one value for all (rev-vdW-DF2 was 50% off, and misses). The worst was four times too high, in a perfect layer that left its fragments no free site, and 3 more layers gave no value. The 10 chances that a precursor reacts at a collision were 4.2 decades off, too high in 8, which misses, and is no better than guessing one value for all (rev-vdW-DF2 was 4.0 decades off, too high in 8, and misses). About half of those references are our estimates from the dose that saturates a face, whereas the calculation is for its best site. The 12 chances that H₂ or CH₄ reacts at a collision with a metal were 1.6 decades off, too high in 12, which passes (rev-vdW-DF2 was 1.0 decades off, too high in 10, and passes). The 43 full layers' densities were 27% off, which misses. On metals the outcome was right for 42 of 43 molecules that react on heating, and 18 of 27 that leave whole, which misses. Another 5 of its slowest cases hadn't ended. No rate was checked for a precursor of Mo, Ru or Hf, on a native oxide, or for any precursor on a layer.", "Of 30 random early layers that were searched again, twice as hard and from another seed, 28 (nine on conductors) were compared in r²SCAN+rVV10, as the other two had since been given another form. The full layer's count changed in 10 (36%), by one molecule in seven and by two in three, so its density is rough. At the same coverage the mean energy of adding moved by 0.05 eV on average (4% of its mean size), either way. The first molecule's moved by over 0.1 eV in five, and by 0.69 eV (32%) at most.", "This is one patch of 1.6 nm², whose sites differ from each other and from other patches', and it has many forms of much the same energy. Its thickness and oxygen content were set, and not calculated. In r²SCAN+rVV10 some of its Ru have weak moments, which weren't checked against a measurement.", "Every molecule takes one form, that of the first on the clean face, and counts only if it lies about as close to the face as that. Later reactions, such as further bonds to the face or cross-links, are left out, as are the barriers to adding each molecule. The cell holds a whole number of molecules, so the density comes in steps of 0.63 per nm². A real layer has disorder and gaps that so small a cell can't show.", "Energies are electronic ones, extrapolated to no smearing, with no zero-point, thermal or entropy terms and no spin–orbit coupling. They hold for this slab and coverage, and the slab's size wasn't varied for this case.", "These are calculated steps on ideal slabs, and no forecast of whether or where a film grows, even where the methods agree. A rule that we built on such steps called 22 of 50 published cases of selective deposition rightly (44%), where always saying “no selectivity” gets 25."], "doubts": ["Some of these results are doubtful; see the notes after them."], "coverages": {"about": "An energy of adding is the equation's, for each molecule that was added since the row before, and is negative where that is favourable. Heights are those of each molecule's top atom above the clean face's four highest heavy atoms. The hidden share and the widest opening (a circle's diameter) are of the molecules' van der Waals spheres, seen from straight above. The spacing is the mean distance to the nearest molecule's foot. Charges are Bader's, for each molecule's largest fragment. All but the energies are r²SCAN+rVV10's.", "in_order": [{"molecules": 0, "per_nm2": 0.0, "protons_on_the_face": {"O–H": 6}, "dipole_e_Å": -0.24, "cell's_moment_muB": 3.8, "work_function_eV": 5.54}, {"molecules": 1, "per_nm2": 0.6, "energy_of_adding_eV": {"r²SCAN+rVV10": -1.12, "rev-vdW-DF2": -1.0, "optB88-vdW": -1.07, "RPBE": -0.58}, "bonds_to_the_face": {"O–Ru": {"for_each_molecule": 2.0, "mean_Å": 2.06}}, "heights_Å": [2.1], "spacing_Å": 13.5, "hidden_share": 0.11, "widest_opening_Å": 11.2, "charge_e": -0.48, "protons_on_the_face": {"O–H": 5}, "dipole_e_Å": 0.0, "cell's_moment_muB": 2.1, "work_function_eV": 5.26}, {"molecules": 2, "per_nm2": 1.3, "bonds_to_the_face": {"O–Ru": {"for_each_molecule": 1.5, "mean_Å": 2.04}}, "hydrogen_bonds": {"the face's O–H to its O": {"for_each_molecule": 0.5, "mean_Å": 1.52}}, "heights_Å": [2.1, 3.2], "spacing_Å": 5.2, "hidden_share": 0.22, "widest_opening_Å": 8.7, "charge_e": -0.52, "protons_on_the_face": {"O–H": 4}, "dipole_e_Å": -0.01, "cell's_moment_muB": 2.6, "work_function_eV": 5.28}, {"molecules": 3, "per_nm2": 1.9, "bonds_to_the_face": {"O–Ru": {"for_each_molecule": 1.7, "mean_Å": 2.05}}, "hydrogen_bonds": {"the face's O–H to its O": {"for_each_molecule": 0.3, "mean_Å": 1.42}}, "heights_Å": [2.1, 3.1, 3.8], "spacing_Å": 5.2, "hidden_share": 0.33, "widest_opening_Å": 6.0, "charge_e": -0.52, "protons_on_the_face": {"O–H": 3}, "dipole_e_Å": 0.32, "cell's_moment_muB": 2.8, "work_function_eV": 4.9}, {"molecules": 4, "per_nm2": 2.5, "bonds_to_the_face": {"O–Ru": {"for_each_molecule": 2.0, "mean_Å": 2.11}}, "hydrogen_bonds": {"the face's O–H to its O": {"for_each_molecule": 0.2, "mean_Å": 1.46}}, "heights_Å": [2.1, 2.1, 3.1, 3.7], "spacing_Å": 4.7, "hidden_share": 0.44, "widest_opening_Å": 6.0, "charge_e": -0.52, "protons_on_the_face": {"O–H": 2}, "dipole_e_Å": 0.48, "cell's_moment_muB": 5.4, "work_function_eV": 4.71}, {"molecules": 5, "per_nm2": 3.2, "bonds_to_the_face": {"O–Ru": {"for_each_molecule": 2.2, "mean_Å": 2.13}}, "hydrogen_bonds": {"the face's O–H to its O": {"for_each_molecule": 0.2, "mean_Å": 1.51}}, "heights_Å": [2.1, 2.2, 2.4, 3.1, 3.8], "spacing_Å": 3.9, "hidden_share": 0.53, "widest_opening_Å": 5.0, "charge_e": -0.53, "protons_on_the_face": {"O–H": 1}, "dipole_e_Å": 0.56, "cell's_moment_muB": 2.8, "work_function_eV": 4.62}, {"molecules": 6, "per_nm2": 3.8, "is": "the full layer", "bonds_to_the_face": {"O–Ru": {"for_each_molecule": 2.3, "mean_Å": 2.13}}, "heights_Å": [2.2, 2.3, 2.4, 2.8, 2.9, 3.7], "spacing_Å": 3.5, "hidden_share": 0.63, "widest_opening_Å": 4.7, "charge_e": -0.52, "dipole_e_Å": 0.7, "cell's_moment_muB": 1.8, "work_function_eV": 4.45}]}, "full_layer": {"criterion": "By our own criterion the layer is full once further molecules would each gain over 1.6 eV less than the first, on average. That includes 0.6 eV, as its first molecule lies deeper than in the separate calculation on the clean face. The rest is, roughly and within bounds of our own, how much more weakly a molecule could bind and still be taken up and stay at 200 °C.", "molecules": 6, "per_nm2": 3.8, "beyond": "The search saw no open site left of the sort that this form needs.", "count_by_each_method_among_the_listed_coverages": {"r²SCAN+rVV10": 6, "rev-vdW-DF2": 6, "optB88-vdW": 6, "RPBE": 6}}, "values": [{"quantity": "the energy of adding the first molecule", "eV": {"r²SCAN+rVV10": -1.12, "rev-vdW-DF2": -1.0, "optB88-vdW": -1.07, "RPBE": -0.58}, "agreement": "The slab's 3 methods with dispersion agree on the sign, and span 0.12 eV, or 11% of r²SCAN+rVV10's value. RPBE, without dispersion, has the same sign as r²SCAN+rVV10."}, {"quantity": "the mean energy of adding a molecule, up to the full layer", "eV": {"r²SCAN+rVV10": -0.5, "rev-vdW-DF2": -0.37, "optB88-vdW": -0.47, "RPBE": 0.14}, "agreement": "The slab's 3 methods with dispersion agree on the sign, and span 0.13 eV, or 26% of r²SCAN+rVV10's value. RPBE, without dispersion, has the opposite sign to r²SCAN+rVV10."}], "notes": ["In optB88-vdW the atoms' moments differ much from r²SCAN+rVV10's in the clean slab, the cell with 1 molecule, the cell with 2 molecules, the cell with 3 molecules, the cell with 4 molecules, the cell with 5 molecules, the cell with 6 molecules and the layer with a hole.", "In rev-vdW-DF2 the atoms' moments differ much from r²SCAN+rVV10's in the clean slab, the cell with 1 molecule, the cell with 2 molecules, the cell with 3 molecules, the cell with 4 molecules, the cell with 5 molecules, the cell with 6 molecules and the layer with a hole.", "In RPBE the atoms' moments differ much from r²SCAN+rVV10's in the clean slab, the cell with 1 molecule, the cell with 2 molecules, the cell with 3 molecules, the cell with 4 molecules, the cell with 5 molecules, the cell with 6 molecules and the layer with a hole."], "structure": {"about": "The full layer as r²SCAN+rVV10 relaxed it, in Å, without the hydrogens on carbon. The vacuum lies along +z.", "cell_in_the_plane": [[13.49, 0.0], [-6.74, 11.68]], "molecules": ["C -2.72 11.75 16.41; C -2.59 11.50 14.94; O -3.66 11.36 14.29; O -1.42 11.43 14.48", "C 10.83 3.55 17.90; C 10.79 3.01 16.51; O 11.86 2.55 16.02; O 9.67 3.06 15.91", "C 5.36 10.70 16.34; C 5.94 10.57 14.97; O 6.17 11.68 14.32; O 6.19 9.44 14.50", "C 3.05 3.80 16.67; C 2.90 3.78 15.18; O 2.15 4.74 14.69; O 3.42 2.89 14.52", "C 7.89 0.52 16.47; C 7.24 1.56 15.61; O 6.36 2.30 15.95; O 7.73 1.54 14.34", "C 5.35 7.00 16.64; C 4.28 7.31 15.65; O 3.41 8.14 15.81; O 4.30 6.55 14.53"], "atoms_of_the_face_that_they_are_bonded_to": "Ru 4.09 3.18 12.44; Ru -0.58 10.52 12.82; Ru -3.96 11.49 12.24; Ru 9.53 2.52 13.95; Ru 6.47 11.42 12.26; Ru 5.79 5.78 13.27; Ru 2.70 6.34 13.26; Ru 6.73 8.95 12.29; Ru 0.80 4.34 13.11; Ru 11.93 2.02 14.03; Ru 7.01 2.54 12.65"}, "notes_on_the_results": {"doubts": ["Its first molecule's energy is -1.12 eV in r²SCAN+rVV10, where the separate calculation of its reactions on the clean face gave -0.43, at another site or in another pose or cell.", "The single point of the cell with 3 molecules lies 0.06 eV above its relaxation's last energy, so the two are in unlike electronic states.", "The program warned of the cell with 3 molecules (lower energy magnetic state).", "The program warned of the cell with 4 molecules (lower energy magnetic state)."]}, "run_times": ["search for a layer's packing with the learned potential PET-MAD and D3(BJ), 7 runs (139 to 181 atoms): 3 to 360 s each on 32 vCPUs (AMD EPYC, Intel Xeon).", "r²SCAN+rVV10 relaxation, with the learned potential PET-MAD choosing the steps, 3 runs (132 to 157 atoms): 682 to 6,556 s each on 16 vCPUs (AMD EPYC).", "r²SCAN+rVV10 single point, with a search for lower electronic states, 9 runs (132 to 162 atoms): 877 to 9,366 s each on 16 vCPUs (AMD EPYC, Intel Xeon).", "anneals by molecular dynamics, and relaxations with a learned potential, and not DFT, 6 runs (137 to 162 atoms): 110 to 144 s each on one shared H100.", "r²SCAN+rVV10 start of a relaxation, with the learned potential PET-MAD choosing the steps, 24 runs (137 to 162 atoms): 1,746 to 7,641 s each on 16 vCPUs (AMD EPYC, Intel Xeon).", "a run of the DFT code that needed more memory, 6 runs (137 to 162 atoms): 2,083 to 6,527 s each on 16 vCPUs (AMD EPYC, Intel Xeon).", "r²SCAN+rVV10 start of a relaxation, with the learned potential PET-MAD choosing the steps, 6 runs (137 to 162 atoms): 951 to 9,391 s each on 32 vCPUs (AMD EPYC, Intel Xeon).", "r²SCAN+rVV10 relaxation of a molecule in the DFT code, with the learned potential PET-MAD choosing the steps, 2 runs (3 to 8 atoms): 12 to 28 s each on 8 vCPUs (AMD EPYC).", "r²SCAN+rVV10 single point of a molecule in the DFT code, with a search for lower electronic states, 2 runs (3 to 8 atoms): 26 to 28 s each on 8 vCPUs (AMD EPYC).", "search for a layer's weakest molecule with the learned potential PET-MAD and D3(BJ) (174 atoms): 176 s on 16 vCPUs (AMD EPYC).", "rev-vdW-DF2 single point, with a search for lower electronic states, 8 runs (132 to 162 atoms): 565 to 1,630 s each on 16 vCPUs (AMD EPYC, Intel Xeon).", "optB88-vdW single point, with a search for lower electronic states, 8 runs (132 to 162 atoms): 629 to 2,553 s each on 16 vCPUs (AMD EPYC, Intel Xeon).", "RPBE single point, with a search for lower electronic states, 8 runs (132 to 162 atoms): 475 to 1,945 s each on 16 vCPUs (AMD EPYC, Intel Xeon).", "rev-vdW-DF2 single point of a molecule in the DFT code, with a search for lower electronic states, 2 runs (3 to 8 atoms): 10 to 15 s each on 8 vCPUs (AMD EPYC).", "optB88-vdW single point of a molecule in the DFT code, with a search for lower electronic states, 2 runs (3 to 8 atoms): 10 to 16 s each on 8 vCPUs (AMD EPYC).", "RPBE single point of a molecule in the DFT code, with a search for lower electronic states, 2 runs (3 to 8 atoms): 6 to 12 s each on 8 vCPUs (AMD EPYC)."]}